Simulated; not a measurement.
{"formula": "Ba3InSe4Br", "space_group": "I4/mcm", "property": "band gap under pressure", "method": {"name": "r²SCAN+rVV10, from cells of slightly less and more volume with the shape and atoms relaxed, at 0 K", "program": "dft", "known_error": "In our tests of r²SCAN on nine mostly stiff crystals without moments, the gap's dE/d ln V was on average 1.0 eV from the measured one and its dE/dP 7 meV per GPa, though a soft crystal's error per GPa can be many times that."}, "notes": ["The remaining notes are on the crystal's structure and ground state.", "The gap in r²SCAN+rVV10 is typically 20 to 30% too narrow, by our tests."], "caution": "Some of these results are doubtful; see the notes after them.", "structure": {"cell": {"a": 8.663, "c": 14.992}, "sites": [["Ba", "4a", 0, 0, 0.25], ["Ba", "8h", 0.1506, 0.6506, 0], ["In", "4b", 0, 0.5, 0.25], ["Se", "16l", 0.1614, 0.6614, 0.3578], ["Br", "4c", 0, 0, 0]], "relaxed_in": "r²SCAN+rVV10", "starting_structure": "a calculated one from the Open Quantum Materials Database"}, "values": {"gap_slope_with_pressure_meV_per_GPa": -18.2, "gap_slope_with_log_volume_eV": 0.68, "least_direct_gap_slope_with_log_volume_eV": -0.92, "hydrostatic_bulk_modulus_GPa": 37.4}, "ground_state": {"method": "r²SCAN+rVV10", "program": "dft", "energy_above_hull_meV_per_atom": 0, "band_gap_eV": 2.67, "magnetic_order": "none"}, "notes_on_the_results": {"notes": ["With 2% less and more volume (steps of 0.02 in ln V), and the shape and atoms relaxed, the pressure changes by +0.78 and −0.72 GPa, which is a bulk modulus of 37.4 GPa. Each 1% of volume changes a by 0.38% and c by 0.23%.", "The r²SCAN+rVV10 gap changes by −15 meV when squeezed and by +12 meV when stretched, so dE/d ln V is 0.68 eV and dE/dP is −18.2 meV per GPa.", "The least direct gap changes by +18 meV when squeezed and by −19 meV when stretched, so its dE/d ln V is −0.92 eV and its dE/dP is 24.5 meV per GPa.", "A slope of under 1 eV in the volume is within the method's error, so even its sign is unsure."]}, "run_times": {"this_property": ["r²SCAN+rVV10 relaxation in a fixed cell, 5 runs (18 atoms, 75 k-points): from 10 s (1 step) to 23 s (4 steps) on 16 vCPUs (AMD EPYC), summing to 87 s.", "r²SCAN+rVV10 single point with band energies, 3 runs (18 atoms, 16 k-points, bands at 16 k-points): 8 to 11 s each on 16 vCPUs (AMD EPYC), summing to 29 s.", "Together these used 31 vCPU-minutes."]}}